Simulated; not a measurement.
{"property": "adsorption energy", "adsorbate": "SbMe3", "adsorbate_name": "trimethylantimony", "adsorbate_formula": "C3H9Sb", "surface": "bare Cu(111)", "series": ["Adsorption of compounds of Sb on bare Cu(111), changing the ligands", "Adsorption of the compounds MMe3 on bare Cu(111), changing the central atom M", "Adsorption of SbMe3 on the metals, nitrides and oxides that meet in selective deposition, changing the surface"], "definition": "The energy of the slab with one adsorbate, less those of the relaxed clean slab and the free adsorbate, so that a negative one means binding. It has no zero-point, thermal or spin–orbit term.", "method": "Plane-wave PAW DFT, with a dipole correction and Gaussian smearing of 0.2 eV, extrapolated to none. r²SCAN+rVV10 relaxed the slabs at a cutoff of 570 eV with a shifted 2×2 mesh, and their energies are single points with a shifted 4×4 mesh. rev-vdW-DF2 and vdW-DF2 each relaxed the lowest structure and its references again, with no search of its own (so a looser form may be lower in it) and with the slab scaled to its own lattice, at 510 eV (570 for vdW-DF2). The free adsorbate is in a box, at Γ with 0.01 eV of smearing, relaxed from a conformer that the learned potential OrbMol chose. The DFT code's cutoffs are the middle of a smooth edge, and its single points have its search for lower electronic states. The slab's runs have no spin.", "slab": "The slab was cut from the bulk crystal, with 4 atomic layers. The lowest 2 are held at the bulk's places. Its cell has 64 Cu, and one adsorbate on one side, which is 1.14 per nm².", "search": "The learned potential PET-MAD with D3 and another learned potential proposed poses from 240 starts and 48 further moves. DFT took a few steps in 5 trials, and went on to relax 3. The search was for the whole molecule, and didn't look for its reactions, whose products may lie much lower. Starts were put in contact, so a barrier may lie between the gas and a structure here.", "known_errors": "Against 16 measured energies of NH₃ and small organic molecules on Cu, Ag, Au and Pt, r²SCAN+rVV10 failed our check. It missed them by 0.22 eV on average (31% of their mean), always binding too strongly, and changes between like cases by 0.22 eV (42%). The other methods' errors in the energies were 11% in rev-vdW-DF2, 34% in vdW-DF2 and 55% in RPBE (4 cases). None of those adsorbates had Sb. Against the RPA on its own structures, on Cu, Ru, Mo and TiN, r²SCAN+rVV10 bound molecules more strongly by 0.42 eV on average (44%, in 38 cases), and atoms and radicals by 0.45 eV (12%, in 17). rev-vdW-DF2 did so by 21% and 13%. In 70 random cases, two searches that were at least as thorough as this one differed by over 0.05 eV in five (by up to 1.2 eV, or about 50%), and in a sixth only one of them found a minimum with the molecule whole. So a lower structure is missed in a few per cent or more. In 25 cases, 1.3 to 2 times the area moved the energy by 0.02 eV on average (1%), and 0.19 at most. On ten metallic faces two more held layers moved CO's and O's energies by 0.06 eV on average (2%), and by 0.13 at most.", "adsorption_energy_eV": {"r²SCAN+rVV10": -1.54, "rev-vdW-DF2": -1.21, "vdW-DF2": -0.72}, "agreement": "The 3 functionals agree on the sign. They span 0.82 eV, or 53% of r²SCAN+rVV10's value.", "log10_of_the_desorption_rate_per_s": {"about": "Only an estimate, which takes the binding energy for the barrier. Its prefactor of 1e16 per second is assumed, and could be off by two or three powers of ten. Each 0.1 eV of error in the energy is about another, and r²SCAN+rVV10 mostly binds too strongly, so the true rate is probably higher, and may lie outside the range. A reaction may come first.", "150 °C": {"r²SCAN+rVV10": -2, "range_over_the_functionals": [-2, 7]}, "300 °C": {"r²SCAN+rVV10": 2, "range_over_the_functionals": [2, 10]}}, "in_r²SCAN+rVV10": {"geometry": {"about": "A bond here is a distance within 0.4 Å of the sum of two covalent radii, or 0.3 Å with H.", "binding": "Its Sb is bonded to 3 Cu of the surface, in a hollow with an atom of the next layer beneath it.", "bonds_to_the_surface": {"adsorbate Sb (which had bonds to 3 C) to surface Cu": {"ang": [2.72, 2.72, 2.76], "bond_index_ICOBI": [0.17, 0.17, 0.15]}}, "height_of_its_lowest_Sb_over_the_outermost_Cu_ang": 2.32, "its_most_changed_bonds_free_and_adsorbed_ang": {"Sb–C": [[2.164, 2.154], [2.164, 2.154], [2.163, 2.154]]}, "angles_free_and_adsorbed_deg": {"at its bonded Sb": [[94.0, 94.0, 94.0], [97.6, 97.9, 97.9]]}, "largest_move_in_the_slab_but_for_H_ang": {"Cu": 0.03}, "shortest_distance_to_its_periodic_images_ang": 5.6}, "parts_of_the_energy_eV": {"straining_the_slab": 0.01, "straining_the_adsorbate": 0.05, "between_its_periodic_images_without_the_slab": 0.0, "joining_the_two_in_those_shapes": -1.6}, "rVV10's_term_within_the_whole_eV": -0.5, "bader_charges_e": {"net_on_the_adsorbate's_atoms": 0.28, "at_its_closest_bonds_before_and_after": {"adsorbate Sb (which had bonds to 3 C)": [1.08, 1.18], "surface Cu": [-0.03, -0.04]}}, "dipole_of_the_free_adsorbate_debye": 0.62, "work_function_clean_and_covered_eV": [4.93, 3.69], "d_band_centre_of_the_clean_site_from_the_fermi_level_eV": {"Cu": -2.6}, "other_relaxed_structures": [{"binding": "Its Sb is bonded to 3 Cu of the surface, in a hollow with no atom of the next layer beneath it.", "closest_bonds": ["adsorbate Sb (which had bonds to 3 C) to surface Cu, 2.71 Å", "adsorbate Sb (which had bonds to 3 C) to surface Cu, 2.72 Å"], "energy_from_the_same_zero_eV": -1.54}, {"binding": "Its Sb is bonded to 1 Cu of the surface.", "closest_bonds": ["adsorbate Sb (which had bonds to 3 C) to surface Cu, 2.47 Å"], "energy_from_the_same_zero_eV": -1.51}], "structure": {"about": "In Å, from the slab's nearest atom, with z along the outward normal.", "cell_ang": [[10.07, 0.0, 0.0], [-5.035, 8.721, 0.0], [0.0, 0.0, 27.0]], "adsorbate": ["Sb 1.22 0.75 2.31", "C 0.46 2.45 3.39", "H 0.54 2.25 4.46", "H -0.57 2.61 3.09", "H 1.05 3.33 3.11", "C 3.09 0.54 3.36", "H 3.74 1.36 3.06", "H 3.55 -0.40 3.08", "H 2.90 0.58 4.43", "C 0.13 -0.78 3.37", "H 0.28 -0.63 4.44", "H -0.92 -0.71 3.11", "H 0.51 -1.75 3.06"], "nearest_atoms_of_the_slab": ["Cu 0.00 0.00 0.00", "Cu 1.27 2.18 0.00", "Cu 2.52 -0.01 0.00", "Cu 3.79 2.19 -0.02", "Cu 1.26 -2.20 -0.02", "Cu -1.27 2.19 -0.02", "Cu 0.00 4.37 -0.01", "Cu 5.04 0.00 -0.02", "Cu -1.26 -2.18 -0.01", "Cu 3.78 -2.18 -0.01", "Cu -2.52 0.00 -0.01", "Cu 2.52 4.36 -0.01"]}}, "as_the_other_functionals_relaxed_it": {"rev-vdW-DF2": {"lattice_longer_by_percent": 1.3, "bond_from_its_Sb_to_Cu_ang": 2.73}, "vdW-DF2": {"lattice_longer_by_percent": 5.4, "binding": "Its Sb is bonded to 1 Cu of the surface.", "bond_from_its_Sb_to_Cu_ang": 2.66}}, "orbital_levels_from_the_vacuum_eV": {"about": "An empty level within 1.2 eV of the vacuum is left out.", "r²SCAN+rVV10": {"free_adsorbate": {"highest_filled": -5.66}}}, "runs_below": "They are those on the slab with its adsorbate, and any that ran out of memory. The references' had like inputs, and are left out with their warnings. The first steps were stopped after six on purpose, which the DFT code can call a failure.", "run_times": ["relaxations with a learned potential, and not DFT (77 atoms): 17 s on one shared H100.", "search for poses with the learned potential PET-MAD-S 1.6.0 and D3 (77 atoms): 608 s on 16 vCPUs (Intel Xeon).", "r²SCAN+rVV10 first steps from several poses in the DFT code, 2 runs (77 atoms): 274 to 874 s each on 8 vCPUs (AMD EPYC).", "r²SCAN+rVV10 relaxation, 3 runs (77 atoms): 118 to 535 s each on 8 vCPUs (AMD EPYC, Intel Xeon).", "r²SCAN+rVV10 single point, 3 runs (77 atoms): 276 to 690 s each on 16 vCPUs (AMD EPYC, Intel Xeon).", "rev-vdW-DF2 relaxation (77 atoms): 358 s on 8 vCPUs (AMD EPYC).", "rev-vdW-DF2 single point (77 atoms): 61 s on 16 vCPUs (AMD EPYC).", "vdW-DF2 relaxation (77 atoms): 860 s on 8 vCPUs (Intel Xeon).", "vdW-DF2 single point (77 atoms): 116 s on 16 vCPUs (Intel Xeon)."]}